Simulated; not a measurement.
{"formula": "AgI", "space_group": "P6_3mc", "property": "Pockels effect", "method": {"name": "r²SCAN perturbation theory for χ⁽²⁾, the Raman tensors and the Born charges, and r²SCAN+rVV10 finite displacements for the vibrations at Γ, in a clamped cell at 0 K and at low optical frequency", "program": "The DFT code, with our own scripts for combining those by Veithen, Gonze and Ghosez's formula", "known_error": "In our tests on ten bulk crystals with gaps over 1.5 eV in r²SCAN, a main entry was typically 16% from the measured one and 0.6 to 1.3 times it, but three or four times off against films of AlN and GaN, and other entries were rougher."}, "notes": ["r is in Voigt's notation, with x along a and z along c. Symmetry gives the entries that aren't listed, and all change sign in the inverted crystal.", "Each largest value is over all polarisations of the light and directions of the field. The field's sense, which isn't given, is the one that makes r positive, and its parts' signs follow that.", "A field E changes the refractive index n by −n³rE/2.", "The values leave out spin–orbit coupling.", "The remaining notes are on the crystal's structure and ground state.", "A real form can lie above another if it is made at high pressure or temperature. DFT can also misrank two forms, as r²SCAN puts rutile above anatase, and hcp Co above bcc.", "r²SCAN+rVV10 puts Cu's and Ag's filled d levels too high, so such a compound's gap is typically 1 to 2 eV too narrow, and can close.", "With spin–orbit coupling a gap in r²SCAN+rVV10 is usually too narrow, so it needn't be nearer the real one than the gap without."], "structure": {"cell": {"a": 4.605, "c": 7.539}, "sites": [["Ag", "2b", "1/3", "2/3", 0], ["I", "2b", "1/3", "2/3", 0.3742]], "relaxed_in": "r²SCAN+rVV10", "starting_structure": "a measured one from the Crystallography Open Database"}, "values": {"largest_r_pm_per_V": 4.05, "largest_n3r_pm_per_V": 41.5, "largest_n3r_over_the_permittivity_along_the_field_pm_per_V": 6.55, "of_the_largest_r": {"light_polarised": "along c", "field": "along c", "electrons_part_pm_per_V": 0.64, "ions_part_pm_per_V": 3.41, "clamped_permittivity_along_the_field": 6.33, "vibrations_that_give_most": [{"frequency_cm-1": 105, "part_pm_per_V": 3.41, "kinetic_energy": "54% on Ag and 46% on I"}]}, "r_pm_per_V": {"r33": -4.05, "r13": 2.28, "r51": 2.08}, "electrons_parts_pm_per_V": {"r33": -0.64, "r13": 0.44, "r51": 0.44}, "ions_parts_pm_per_V": {"r33": -3.41, "r13": 1.84, "r51": 1.64}, "refractive_indices_for_light_polarised": {"across c": 2.155, "along c": 2.172}}, "measured": ["Measured: refractive index 2.21 (hexagonal, at 589 nm, in the basal plane, 298 K).", "Measured: refractive index 2.229 (hexagonal, at 589 nm, along c).", "Measured: refractive index 2.21 (iodyrite, single crystal, at 589 nm, in the basal plane).", "Measured: refractive index 2.22 (iodyrite, single crystal, at 589 nm, along c).", "Measured: refractive index 2.22 (hexagonal, at 589 nm, along c, 298 K)."], "ground_state": {"method": "r²SCAN+rVV10", "program": "dft", "energy_above_hull_meV_per_atom": 22, "magnetic_order": "none"}, "notes_on_the_results": {"notes": ["The electrons' response keeps r²SCAN's own gap, which is about 1.9 eV on its k-mesh, though a mesh can miss the band edges. The cell is clamped, as above its acoustic resonances, so the part that a piezoelectric strain adds is left out.", "The product n³r is largest for about the same light and field as r.", "The ratio of n³r to the clamped permittivity along the field is largest for about the same light and field as r.", "The remaining notes are on the crystal's structure and ground state.", "The crystal lies 22 meV per atom above another structure of this formula, one from the Materials Project in space group P6_3mc too but with its atoms arranged differently."]}, "run_times": {"this_property": ["r²SCAN DFPT Raman tensors and χ⁽²⁾ with their ground state (4 atoms, 75 k-points, 320-point k-mesh for the density and further k-points of its own for the field's response): 61 s on 16 vCPUs (AMD EPYC).", "r²SCAN+rVV10 finite-difference Γ-point phonons with their ground state (4 atoms, 144 k-points): 12 s on 16 vCPUs (AMD EPYC).", "r²SCAN DFPT permittivity and Born charges with their ground state (4 atoms, 144 k-points, further k-points of its own for the field's response): 39 s on 4 vCPUs (AMD EPYC).", "Together these used 22 vCPU-minutes."]}}